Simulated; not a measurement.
{"formula": "CuTa2(P2O7)3", "space_group": "P2_1/c", "property": "magnetic ground state among collinear orders", "method": {"name": "r²SCAN+U (U = 3 eV on Cu)", "program": "dft", "known_error": "It can choose the wrong order, or give one to a crystal that really has none, and on three antiferromagnets of divalent Cu in our tests, r²SCAN with a U made the strongest coupling 1.3 to 1.9 times the measured one. Its competing phases and elements may have used any of our builds. Put on one zero, their energies agreed within 0.13 meV per atom in nine of ten, but about one magnetic run in fifty ended in another state."}, "notes": ["The moments are spins alone, and a site's is that within a sphere whose radius is about 0.4 of its atom's shortest bond.", "A label such as O4 counts that element's sites, in the structure's order.", "The values with spin–orbit coupling rest on a further run, with no atom moved and the spins started along c. All the others leave it out.", "This is the lowest state found from nine collinear starts.", "In our tests on ten oxides and oxychlorides of divalent Cu, the gap in r²SCAN with a U missed measured ones by 0.4 eV on average, and was from 1.0 too narrow to 0.4 too wide."], "caution": "Some of these results are doubtful; see the notes after them.", "values": {"magnetic_order": "ferromagnetic", "kind_of_order_is_decided_in_this_method": false, "net_moment_μB_per_formula_unit": 1.0, "magnetisation_T": 0.03, "site_moments_μB": {"Cu": 0.81, "O4": 0.03}, "with_spin_orbit": {"sizes_of_spin_moments_μB": {"Cu": 0.81}, "net_spin_moment_μB_per_formula_unit": 1.0}, "without_it_on_the_same_k_points": {"sizes_of_spin_moments_μB": {"Cu": 0.81}, "net_spin_moment_μB_per_formula_unit": 1.0}}, "structure": {"cell": {"a": 6.536, "b": 7.831, "c": 16.704, "beta": 112.79}, "sites": [["Cu", "2a", 0, 0, 0], ["Ta", "4e", 0.2934, 0.0254, 0.3336], ["P", "4e", 0.1872, 0.6026, 0.3361], ["P", "4e", 0.2051, 0.1193, 0.519], ["P", "4e", 0.4374, 0.6039, 0.6648], ["O", "2c", 0, 0, 0.5], ["O", "4e", -0.0102, 0.0828, 0.258], ["O", "4e", 0.1514, 0.4912, 0.3998], ["O", "4e", 0.1638, 0.2106, 0.0476], ["O", "4e", 0.2051, 0.7043, 0.8562], ["O", "4e", 0.2468, 0.1146, 0.4343], ["O", "4e", 0.2658, 0.6306, 0.5769], ["O", "4e", 0.3454, 0.576, 0.7356], ["O", "4e", 0.3973, 0.027, 0.5897], ["O", "4e", 0.4161, 0.5632, 0.3257], ["O", "4e", 0.3956, 0.2467, 0.3073]], "relaxed_in": "r²SCAN+U (U = 3 eV on Cu)", "starting_structure": "a guess, made by putting other elements into another crystal's structure, and relaxing or resizing it with learned potentials"}, "ground_state": {"method": "r²SCAN+U", "program": "dft", "energy_above_hull_meV_per_atom": 0}, "notes_on_the_results": {"notes": ["The lowest orders that were compared lie within 1 meV per magnetic atom of each other, so in this method the crystal would order only below about 10 K, if at all, unless other pairs of spins couple more strongly.", "The magnetic order is undecided, since the lowest states are too close to rank with confidence. One of them has opposed spins and no net moment, and the values are for another.", "The electrons with a U may settle in several states, and this is the lowest that a search found in this cell."]}}